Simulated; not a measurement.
{"formula": "Hf4CuInC2", "space_group": "P-6m2", "property": "relaxed structure and formation energy", "method": {"name": "r²SCAN", "program": "dft", "known_error": "On alloys and other crystals with few anions or none in our tests, it missed measured formation enthalpies by 0.05 eV per atom and volumes by 1.5% on average. Its competing phases and elements may have used any of our builds. Put on one zero, their energies agreed within 0.13 meV per atom in nine of ten, but about one magnetic run in fifty ended in another state."}, "notes": ["A learned potential took the relaxation's first steps, and DFT finished it. No distortion of lower symmetry was looked for, except any that an order of spins or orbitals brings, so the crystal may be unstable against one.", "The values with spin–orbit coupling rest on a further run, with no atom moved. All the others leave it out.", "The hull is built from a list of measured and predicted phases of these elements, in the same method. Most of those were relaxed by a learned potential and then loosely by DFT, which in a few left the potential's cell as it was.", "In our tests the cohesive energies of 22 transition metals missed by 0.4 eV per atom on average, and a compound carries its elements' errors in proportion.", "The states at the Fermi level are averaged over about 0.1 eV.", "A label such as Hf1 counts that element's sites, in the structure's order.", "Our list of phases has no other structure of this formula, so none was compared."], "values": {"formation_energy_eV_per_atom": -0.64, "energy_above_hull_meV_per_atom": 105, "cohesive_energy_eV_per_atom": 6.51, "band_gap_eV": 0.0, "states_at_fermi_level_per_eV_per_atom": 0.57, "unenhanced_sommerfeld_coefficient_mJ_per_K2_per_mol_of_atoms": 1.34, "density_g_per_cm3": 11.56, "volume_Å3_per_atom": 16.46, "magnetic_order": "none", "formation_energy_with_spin_orbit_eV_per_atom": -0.645, "band_gap_with_spin_orbit_eV": 0.0, "states_at_fermi_level_with_spin_orbit_per_eV_per_atom": 0.54, "dimensions_of_bonding": 3, "is_polar": false, "nearest_neighbours_Å": {"Hf–C": 2.25, "Hf–Cu": 2.78, "Hf–In": 3.13}, "neighbours": {"Hf1": "3 C at 2.25 Å, 3 In at 3.13 Å and 9 Hf (3 at 3.16 and 6 at 3.29 Å)", "Hf2": "3 C at 2.31 Å, 3 Cu at 2.78 Å and 9 Hf (3 at 3.16 and 6 at 3.29 Å)", "Cu": "6 Hf at 2.78 Å and 6 Cu at 3.29 Å", "In": "6 Hf at 3.13 Å and 6 In at 3.29 Å [anticuboctahedron]", "C": "6 Hf (3 at 2.25 and 3 at 2.31 Å) [CHf₆ octahedron, angles 88 to 94°]"}, "lowest_mixture_of_other_formulas": [{"formula": "Hf3InC2", "space_group": "P6_3/mmc", "share_of_atoms": 0.75, "formation_energy_eV_per_atom": -0.935, "structure_is_from": "Alexandria"}, {"formula": "Hf7Cu10", "space_group": "Cmce", "share_of_atoms": 0.164, "formation_energy_eV_per_atom": -0.19, "structure_is_from": "the Materials Project"}, {"formula": "Hf2Cu", "space_group": "I4/mmm", "share_of_atoms": 0.086, "formation_energy_eV_per_atom": -0.153, "structure_is_from": "the Materials Project"}], "energy_above_that_mixture_meV_per_atom": 105}, "structure": {"cell": {"a": 3.286, "c": 14.081}, "sites": [["Hf", "2g", 0, 0, 0.3236], ["Hf", "2h", "1/3", "2/3", 0.1443], ["Cu", "1a", 0, 0, 0], ["In", "1d", "1/3", "2/3", 0.5], ["C", "2i", "2/3", "1/3", 0.238]], "relaxed_in": "r²SCAN", "before_relaxation": {"source": "a calculated one from the Open Quantum Materials Database", "space_group": "P-6m2", "cell": {"a": 3.289, "c": 14.22}, "sites": [["Hf", "2g", 0, 0, 0.3239], ["Hf", "2h", "1/3", "2/3", 0.1465], ["Cu", "1a", 0, 0, 0], ["In", "1d", "1/3", "2/3", 0.5], ["C", "2i", "2/3", "1/3", 0.2384]]}}, "notes_on_the_results": {"notes": ["Through its 3 C, each Hf shares edges with 3 Hf, and corners with 9 Hf (Hf–C–Hf 91 to 178°). That count leaves out Cu and In.", "The formation energy is relative to hcp Hf, fcc Cu, tetragonal In and graphite.", "No lower state came from starting with parallel spins."]}, "run_times": {"relaxation_and_ground_state": ["The learned potential PET-MAD, first guess at the structure, which DFT may not use (8 atoms): 12 s on 4 vCPUs (AMD EPYC).", "r²SCAN single point, 5 runs (8 atoms): from 13 s (363 k-points, light settings) to 40 s (363 k-points, spin-polarised, light settings) on 4 vCPUs (AMD EPYC), summing to 2.0 min.", "r²SCAN relaxation (8 atoms, 363 k-points, 6 steps): 31 s on 4 vCPUs (AMD EPYC).", "r²SCAN relaxation (8 atoms, 900 k-points, 5 steps): 14 s on 16 vCPUs (AMD EPYC).", "r²SCAN single point with band energies (8 atoms, 432 k-points, bands at 150 k-points): 23 s on 4 vCPUs (AMD EPYC).", "r²SCAN single point with density of states (8 atoms, 162 k-points, 1,296-point k-mesh for the density of states): 16 s on 4 vCPUs (AMD EPYC).", "r²SCAN+SOC single point with density of states (8 atoms, 162 k-points, 1,296-point k-mesh for the density of states): 21 s on 16 vCPUs (AMD EPYC).", "Together these used 23 vCPU-minutes."]}}